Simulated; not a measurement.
{"formula": "GaCl3", "space_group": "C2/m", "property": "relaxed structure and ground state", "method": {"name": "RPBE", "program": "dft", "in_general": "The crystal is relaxed with density functional theory in a plane-wave PAW code, using RPBE, a GGA functional, with spin. DFT starts from a learned potential's guess (PET-MAD or PET-OMat) where that lies near the starting structure, and from the starting structure too where the guess goes far. A few collinear magnetic orders are tried wherever a moment survives, and the relaxation keeps the starting symmetry unless such an order lowers it. All this is at 0 K, for perfectly ordered crystals, without zero-point energy, spin–orbit coupling, a Hubbard U or long-range dispersion forces."}, "caution": "Some of these results are doubtful; see the notes after them.", "values": {"volume_Å3_per_atom": 46.32, "density_g_per_cm3": 1.58, "formation_energy_eV_per_atom": -1.151, "band_gap_eV": 4.24, "least_direct_gap_eV": 4.24, "magnetic_order": "none"}, "structure": {"cell": {"a": 12.765, "b": 9.131, "c": 7.883, "beta": 126.24}, "sites": [["Ga", "4i", 0.1545, 0, 0.2105], ["Cl", "4g", 0, 0.1835, 0], ["Cl", "4i", 0.1957, 0, 0.517], ["Cl", "4i", 0.3054, 0, 0.1676]], "relaxed_in": "RPBE", "starting_structure": "a measured one from the Crystallography Open Database", "before_relaxation": {"space_group": "C2/m", "cell": {"a": 11.948, "b": 6.855, "c": 7.05, "beta": 125.69}, "sites": [["Ga", "4i", 0.1587, 0, 0.23], ["Cl", "4g", 0, 0.2369, 0], ["Cl", "4i", 0.1924, 0, 0.5591], ["Cl", "4i", 0.3213, 0, 0.1953]]}}, "measured": ["Measured at an unlisted temperature: a = 11.948 Å, b = 6.855 Å, c = 7.050 Å and β = 125.69° (Zeitschrift für Kristallographie 219, 88, 2004; COD 8103997). The relaxed volume is 58.0% larger. In the measured cell, the relaxed fractional coordinates put every atom within 0.37 Å of its measured place."], "notes_on_the_results": {"notes": ["Relaxed GaCl₃: space group C2/m, 8 atoms in the primitive cell, 46.32 Å³ per atom, 1.58 g/cm³", "Neighbours: Ga has 4 Cl (1 at 2.14, 1 at 2.15 and 2 at 2.36 Å) [GaCl₄ tetrahedron, uneven bonds, angles 90 to 122°]. Cl1 has 2 Ga at 2.36 Å (90° apart). Cl2 has 1 Ga at 2.15 Å. Cl3 has 1 Ga at 2.14 Å. The shortest Ga–Ga distance is 3.33 Å.", "The strongest bonds, judged by their lengths, form separate Ga₂Cl₆ groups, and the shortest contact between those is Cl–Cl at 4.45 Å.", "DFT ends in this structure from a learned potential's guess, which lay near the starting structure.", "Formation energy: −1.151 eV per atom, from α-Ga (space group Cmce) and Cl₂ molecules.", "Magnetism: no moments survive from a start with parallel spins.", "Band gap (RPBE): 4.24 eV, direct, at Γ. The valence bands are as high at the zone-boundary point k = (1, 0, 0), to within 0.01 eV. Here k is in the reciprocal axes of the conventional cell."], "on_the_method": {"caveats": ["Its layers, chains or molecules are all but unbound in this functional, so its volume probably depends on where the relaxation stopped."]}}, "run_times": {"this_calculation": ["RPBE single point (8 atoms, 48 k-points, spin-polarised): 5 s on 4 vCPUs (AMD EPYC).", "RPBE relaxation, 2 runs (8 atoms): 4 s (24 k-points, 2 steps) and 19 s (48 k-points, 15 steps) on 4 vCPUs (AMD EPYC).", "RPBE relaxation (8 atoms, 96 k-points, 2 steps): 14 s on 16 vCPUs (AMD EPYC).", "RPBE single point with band energies, 2 runs (8 atoms, 24 k-points): 4 s (bands at 14 k-points) and 8 s (bands at 67 k-points) on 4 vCPUs (AMD EPYC).", "Together these used 6.4 vCPU-minutes."]}}